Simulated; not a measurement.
{"formula": "Sr3Mn2O7", "space_group": "I4/mmm", "property": "band gap", "method": {"name": "HSE06, without phonons or spin–orbit coupling", "program": "dft", "known_error": "In our tests on 44 magnetic insulators of 3d metals, HSE06 missed the measured gap, mostly an edge of absorption, by 0.7 eV on average, and was usually too wide."}, "notes": ["Whether the gap is direct is judged in the zone of the magnetic cell, which is twice as large as the crystal's primitive cell and folds its bands.", "The remaining notes are on the crystal's structure and ground state.", "r²SCAN+U can choose the wrong magnetic order, or give one to a crystal that really has none."], "values": {"band_gap_eV": 2.18, "gap_type": "direct", "least_direct_gap_eV": 2.18, "sizes_of_the_largest_moments_within_atomic_spheres_μB": {"Mn": 2.57}}, "structure": {"cell": {"a": 3.796, "c": 20.079}, "sites": [["Sr", "2a", 0, 0, 0], ["Sr", "4e", 0, 0, 0.1835], ["Mn", "4e", 0, 0, 0.4035], ["O", "2b", 0, 0, 0.5], ["O", "4e", 0, 0, 0.3085], ["O", "8g", 0, 0.5, 0.0957]], "relaxed_in": "r²SCAN+U (U = 1.7 eV on Mn)", "starting_structure": "a calculated one from the Materials Project"}, "ground_state": {"method": "r²SCAN+U", "program": "dft", "energy_above_hull_meV_per_atom": 13, "band_gap_eV": 1.06, "magnetic_order": "antiferromagnetic"}, "run_times": {"this_property": ["HSE06 single point with band energies (24 atoms, 36 k-points, bands at 1 k-point, spin-polarised): 2.6 min on 16 vCPUs (AMD EPYC)."]}}